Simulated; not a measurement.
{"formula": "Ta3B4", "space_group": "Immm", "property": "Raman spectrum", "method": {"name": "harmonic modes at Γ, from force constants by perturbation theory in r²SCAN", "program": "The DFT code, with our own scripts for the modes and their symmetries", "known_error": "In our tests on 8 metals, half of 23 measured Raman lines were met within 2.1%, but three were 13 to 15% off."}, "notes": ["Only a few kinds of bond are examined in naming a mode's motion, so it may also stretch others.", "The lines' areas aren't calculated.", "The k-points can move a metal's low modes far: in our tests a denser mesh raised one by half in one metal, and made a large imaginary one real in another.", "The values leave out spin–orbit coupling."], "caution": "Some of these results are doubtful; see the notes after them.", "structure": {"cell": {"a": 3.134, "b": 3.285, "c": 14.01}, "sites": [["Ta", "2a", 0, 0, 0], ["Ta", "4j", 0.5, 0, 0.1852], ["B", "4i", 0, 0, 0.4358], ["B", "4j", 0.5, 0, 0.3666]], "relaxed_in": "r²SCAN", "starting_structure": "a calculated one from the Materials Project"}, "values": {"lines_allowed_by_symmetry": 9, "strongest_line_cm-1": null, "strongest_line_percent_of_area": null, "strongest_line_efficiency_1e-9_per_cm_per_sr": null, "total_efficiency_1e-9_per_cm_per_sr": null, "lines": [{"frequency_cm-1": 158, "symmetry": "B2g", "kinetic_energy_and_motion": "Ta 98%"}, {"frequency_cm-1": 159, "symmetry": "B3g", "kinetic_energy_and_motion": "Ta 97%"}, {"frequency_cm-1": 207, "symmetry": "Ag", "kinetic_energy_and_motion": "Ta 100%"}, {"frequency_cm-1": 501, "symmetry": "B2g", "kinetic_energy_and_motion": "B 98%"}, {"frequency_cm-1": 546, "symmetry": "Ag", "kinetic_energy_and_motion": "B 100%"}, {"frequency_cm-1": 559, "symmetry": "B3g", "kinetic_energy_and_motion": "B 99%"}, {"frequency_cm-1": 574, "symmetry": "B3g", "kinetic_energy_and_motion": "B 98%"}, {"frequency_cm-1": 703, "symmetry": "B2g", "kinetic_energy_and_motion": "B 100%; stretches B–B"}, {"frequency_cm-1": 773, "symmetry": "Ag", "kinetic_energy_and_motion": "B 100%; stretches B–B"}], "optical_modes_by_where_symmetry_allows_them": {"Raman": "3Ag + 3B2g + 3B3g", "infrared": "3B1u + 3B2u + 3B3u"}}, "ground_state": {"method": "r²SCAN", "program": "dft", "energy_above_hull_meV_per_atom": 0, "magnetic_order": "none"}, "notes_on_the_results": {"notes": ["In r²SCAN the crystal has no gap, so any laser would be in resonance.", "A separate calculation of its harmonic spectrum, by frozen waves, found no imaginary mode at its own wavevectors."]}, "run_times": {"this_property": ["r²SCAN DFPT Γ-point phonons with their ground state (7 atoms, 1,296 k-points): 8.0 min on 16 vCPUs (AMD EPYC)."]}}